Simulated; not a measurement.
{"formula": "CaIrInGa", "space_group": "Cmc2_1", "property": "plasma frequency and Fermi velocity", "method": {"name": "r²SCAN", "program": "The DFT code and BoltzTraP2 26.3.1", "known_error": "In our tests on 28 metals, its plasma frequencies missed the measured ones by 13% in the median and were mostly too high, most of all in the magnets Fe and FeSn, at 1.7 and 2.6 times the measured."}, "notes": ["BoltzTraP2 interpolated the bands from 1483 irreducible k-points. The sums over the Fermi surface are at 300 K, without spin–orbit coupling. The plasma frequency is Drude's, unscreened. All electrons are taken to have one mean free path λ, which isn't calculated. Correlations that make electrons heavier are left out."], "structure": {"cell": {"a": 4.265, "b": 10.487, "c": 7.396}, "sites": [["Ca", "4a", 0, 0.0703, 0], ["Ir", "4a", 0, 0.2123, 0.474], ["In", "4a", 0, 0.3654, 0.1791], ["Ga", "4a", 0, 0.3332, 0.7843]], "relaxed_in": "r²SCAN", "starting_structure": "a calculated one from the Open Quantum Materials Database"}, "values": {"plasma_frequency_eV": 4.74, "rms_fermi_velocity_1e5_m_per_s": 5.94, "resistivity_times_mean_free_path_1e-16_ohm_m2": 14.0, "lowest_plasma_frequency_eV": 3.08, "highest_plasma_frequency_eV": 5.45, "resistivity_times_mean_free_path_along_best_axis_1e-16_ohm_m2": 10.9, "resistivity_times_mean_free_path_along_worst_axis_1e-16_ohm_m2": 27.8}, "ground_state": {"method": "r²SCAN", "program": "dft", "energy_above_hull_meV_per_atom": 51, "magnetic_order": "none"}, "notes_on_the_results": {"notes": ["The plasma frequency is 5.45 eV along c, 5.31 along a and 3.08 along b, with a root mean square of 4.74. On their own k-mesh, these sums have 0.50 states per eV and atom at the Fermi level.", "The resistivity times λ is 10.9 × 10⁻¹⁶ Ω m² along a, 11.5 along c and 27.8 along b, with a harmonic mean of 14.0."]}, "run_times": {"this_property": ["r²SCAN single point with band energies (8 atoms, 300 k-points, bands at 102 k-points): 31 s on 4 vCPUs (AMD EPYC).", "r²SCAN single point with band energies, 6 runs (8 atoms, 300 k-points): from 17 s (bands at 228 k-points) to 33 s (bands at 1,483 k-points) on 16 vCPUs (AMD EPYC), summing to 2.1 min.", "BoltzTraP2, band interpolation and Boltzmann transport, 4 runs (8 atoms, 6 bands): from 6 s (102 irreducible k-points) to 16 s (1,483 irreducible k-points) on 4 vCPUs (AMD EPYC), summing to 37 s.", "Together these used 39 vCPU-minutes."]}}